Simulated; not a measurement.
{"formula": "YSbS3", "space_group": "P2_1/m", "property": "point defect", "of": {"defect": "Sb on S's site", "site": ["S", "2e", 0.462, 0.25, 0.3345]}, "method": {"name": "DD-RSH-CAM supercell at one k-point, with the atoms held where r²SCAN+rVV10 left them after a search in PBEsol, and corrected for its size", "program": "VASP 6.6.1, with our DFT code for the band gap and the permittivities, our DFT code for the step to the valence-band top, and pydefect 0.10.1 for the correction", "known_error": "This sort of defect wasn't checked systematically, but donors' levels deeper than 0.1 eV were 0.4 eV from measured ones on average, and anion vacancies' 0.2 eV. Any check of this hybrid's levels against measurement, here or in the notes, used r²SCAN's step from the supercell's highest filled level to the valence-band top. None was repeated with the hybrid's own step, which is used here. That step is calculated in our DFT code, and is taken to be the same in VASP."}, "notes": ["Only the nearest neighbours are listed, so longer bonds may be left out.", "The remaining notes are on the crystal's structure and ground state.", "Without spin–orbit coupling, a narrow gap in r²SCAN+rVV10 of a compound of Sb, Te, Hg or Tl can be too wide as well as too narrow."], "caution": "Some of these results are doubtful; see the notes after them.", "values": {"host_band_gap_eV": 1.46, "stable_charges": [1, -1], "transition_levels": [{"charges": "+1/-1", "above_valence_band_eV": 0.86, "below_conduction_band_eV": 0.6}]}, "structure": {"cell": {"a": 7.529, "b": 3.992, "c": 7.664, "beta": 94.54}, "sites": [["Y", "2e", 0.0853, 0.25, 0.241], ["Sb", "2e", 0.4096, 0.25, 0.8234], ["S", "2e", 0.1298, 0.25, 0.6258], ["S", "2e", 0.462, 0.25, 0.3345], ["S", "2e", 0.8115, 0.25, 0.9727]], "relaxed_in": "r²SCAN+rVV10", "starting_structure": "a calculated one from the Alexandria database"}, "ground_state": {"method": "r²SCAN+rVV10", "program": "our DFT code", "energy_above_hull_meV_per_atom": 32, "magnetic_order": "none"}, "notes_on_the_results": {"notes": ["Charges from +1 to −1 were calculated, in a supercell of 50 atoms whose images lie 11.0 Å apart. There, at one mean-value k-point, away from Γ, VASP relaxed eleven defect structures with PBEsol, and then, with r²SCAN+rVV10, the best at each charge that the defect held. A relaxation stops, often at its first step in the second functional, once it is predicted to gain under 4 meV more in the first or 8 meV in the second, and that gain is counted. One that runs out of steps may have up to 50 meV left. The size correction (after Kumagai and Oba) uses a static permittivity of 14 to 41 by axis. Of three sites it is on the one that is lowest at a charge of −1, by 0.96 and 1.10 eV in PBEsol. Its other charges were started only there, and on another site its levels may differ.", "VASP then ran DD-RSH-CAM on three of the defect's structures and on the perfect cell, with the atoms held. Those are the states that were stable in r²SCAN or might become so, and the hybrid hasn't tested any other charge. The valence-band top is the perfect cell's highest level, moved by DD-RSH-CAM's own step from its k-point to the true top, and the gap of 1.5 eV is DD-RSH-CAM's by our DFT code. These values leave out spin–orbit coupling, which narrows the ground state's gap by 0.02 eV. The step from the perfect cell's highest filled level to the valence-band top is 0.38 eV, by two DD-RSH-CAM runs in our DFT code on r²SCAN+rVV10's structures: the perfect supercell at its one k-point, and the crystal's own cell on a k-mesh. Having only one k-point shifts that level, usually downwards through the exact exchange, and counting the step from it cancels that error. DD-RSH-CAM's share of exact exchange falls from 100% at short range to 11% at long range, which is the inverse of the crystal's electronic permittivity, and is half way between at 0.4 Å.", "As the Fermi level rises through the gap, the defect's charge goes from +1 to −1. (+1/−1) lies 0.86 eV above the valence-band top and 0.60 eV below the conduction-band bottom. It takes more than one electron at once (negative U), and there the charge 0 lies 0.42 eV higher.", "Counting from the valence-band top, the study from r²SCAN+rVV10's energies, in HSE06's gap of 1.4 eV, has (+1/−1) at 0.83 eV. That puts (+1/−1) 0.56 eV below HSE06's conduction-band bottom.", "At a charge of −1, it has 3 Sb at 2.83 to 2.90 Å, 1 Y at 3.06 Å and 3 S at 3.29 to 3.36 Å, where S had 2 Sb at 2.56 Å, 1 Y at 2.87 Å and 3 S at 3.24 to 3.48 Å, and lies 0.4 Å off the site. At a charge of +1, it has 1 S at 2.48 Å, 2 Sb at 2.79 to 2.92 Å and 1 Y at 3.06 Å, where S had 2 Sb at 2.56 Å and 1 Y at 2.87 Å, and lies 0.3 Å off the site, and one S atom has moved 0.8 Å towards the defect's site.", "The remaining notes are on the crystal's structure and ground state.", "The crystal's relaxation moved far from the starting structure.", "The crystal's strongest bonds, judged by their lengths, formed layers before its relaxation, and now form a three-dimensional network."]}, "run_times": {"this_property": ["Our DFT code, r²SCAN DFPT permittivity and Born charges with their ground state (10 atoms, 90 k-points, further k-points of its own for the field's response): 24 s on 16 vCPUs (AMD EPYC).", "Our DFT code, RPA@r²SCAN dielectric matrix at one q-point with its ground state (10 atoms, 2 k-points, 958 empty bands, 150 eV screening cutoff): 14 s on 16 vCPUs (Intel Xeon).", "Our DFT code, DD-RSH-CAM single point (10 atoms, 72 k-points): 80 s on 16 vCPUs (Intel Xeon).", "Our DFT code, DD-RSH-CAM's screened stand-in single point with band energies (10 atoms, 72 k-points, bands at 1 k-point): 4.3 min on 16 vCPUs (Intel Xeon).", "Our DFT code, r²SCAN single point, 2 runs (10 atoms): 9 s (40 k-points) and 15 s (168 k-points) on 4 vCPUs (AMD EPYC).", "Our DFT code, r²SCAN single point with band energies (10 atoms, 40 k-points, bands at 93 k-points): 6 s on 16 vCPUs (AMD EPYC).", "Our DFT code, r²SCAN single point with band energies (10 atoms, 40 k-points, bands at 11 k-points): 7 s on 4 vCPUs (AMD EPYC).", "Our DFT code, HSE06 single point with band energies (10 atoms, 72 k-points, bands at 1 k-point): 77 s on 16 vCPUs (Intel Xeon).", "Our DFT code, r²SCAN single point with band energies (10 atoms, 96 k-points, bands at 4 k-points): 10 s on 4 vCPUs (Intel Xeon).", "Our DFT code, r²SCAN DFPT Γ-point phonons, permittivity and Born charges with their ground state (10 atoms, 90 k-points, further k-points of its own for the field's response): 66 s on 16 vCPUs (Intel Xeon).", "pydefect, finite-size charge corrections, 13 runs: 2 to 3 s each on 4 vCPUs, summing to 29 s.", "Our DFT code, DD-RSH-CAM single point of the perfect supercell for the step to the valence-band top (50 atoms, 1 k-point): 10 s on 16 vCPUs (Intel Xeon).", "Our DFT code, DD-RSH-CAM single point with band edges for the step to the valence-band top (10 atoms, 112 k-points): 12 s on 16 vCPUs (Intel Xeon).", "Its runs, timed or not, include those on the perfect crystal, and the semilocal search for the defect's structures."]}}